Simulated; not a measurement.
{"formula": "MgCdSe2", "space_group": "P3m1", "property": "point defect", "of": {"defect": "In on Cd's site"}, "method": {"name": "DD-RSH-CAM supercell at one k-point, with the atoms held where r²SCAN+rVV10 left them after a search in PBEsol, and corrected for its size", "program": "VASP 6.6.1, with our DFT code for the band gap and the permittivities, and pydefect 0.10.1 for the correction", "known_error": "Seventeen donors' levels were 0.19 eV from measured ones on average, but the six deeper than 0.1 eV were 0.4 off and the worst 1.7."}, "notes": ["Charges from +1 to −1 were calculated, in a supercell of 48 atoms whose images lie 11.0 Å apart. There, at one mean-value k-point, away from Γ, VASP relaxed eleven defect structures with PBEsol, and then, with r²SCAN+rVV10, the best at each charge that the defect held. A relaxation stops, often at its first step in the second functional, once it is predicted to gain under 4 meV more in the first or 8 meV in the second, and that gain is counted. One that runs out of steps may have up to 50 meV left. The size correction (after Kumagai and Oba) uses a static permittivity of 7.8 to 8.2 by axis.", "VASP then ran DD-RSH-CAM on four of the defect's structures and on the perfect cell, with the atoms held. Those are the states that were stable in r²SCAN or might become so, and the hybrid hasn't tested any other charge. The valence-band top is the perfect cell's highest level, moved by r²SCAN's step from its k-point to the true top, and the gap of 3.1 eV is DD-RSH-CAM's by our DFT code. DD-RSH-CAM's share of exact exchange falls from 100% at short range to 19% at long range, which is the inverse of the crystal's electronic permittivity, and is half way between at 0.4 Å.", "Only the nearest neighbours are listed, so longer bonds may be left out.", "A shallow level's depth isn't the hybrid's own, since the model takes its mass and permittivity from the study in r²SCAN.", "The remaining notes are on the crystal's structure and ground state.", "The gap in r²SCAN+rVV10 is typically 20 to 30% too narrow, by our tests."], "structure": {"cell": {"a": 4.262, "c": 6.922}, "sites": [["Mg", "1a", 0, 0, 0], ["Cd", "1b", "1/3", "2/3", 0.4932], ["Se", "1a", 0, 0, 0.6285], ["Se", "1b", "1/3", "2/3", 0.1111]], "relaxed_in": "r²SCAN+rVV10", "starting_structure": "a calculated one from the Open Quantum Materials Database"}, "values": {"host_band_gap_eV": 3.09, "stable_charges": [1, 0], "further_charges_may_be_stable": true, "transition_levels": [{"charges": "+1/0", "above_valence_band_eV": 3.05, "below_conduction_band_eV": 0.04, "kind": "shallow donor"}]}, "ground_state": {"method": "r²SCAN+rVV10", "program": "our DFT code", "energy_above_hull_meV_per_atom": 13, "magnetic_order": "none"}, "notes_on_the_results": {"notes": ["As the Fermi level rises through the gap, the defect's charge goes from +1 to 0. (+1/0) is shallow: no deeper state of its electron was found, and a hydrogen-like model with a calculated band mass of 0.17 free-electron masses binds it by roughly 0.036 eV. No negative state was found to be stable in the gap (but no starting structure put a second electron into the first one's distortion).", "Counting from the valence-band top, the study from r²SCAN+rVV10's energies, in HSE06's gap of 2.4 eV, has (+1/0) at 2.22 eV. That puts (+1/0) 0.14 eV below HSE06's conduction-band bottom. That study's energy at a charge of 0 isn't plain r²SCAN's, whose self-interaction tends to spread a carrier. The trapped electron's energy is taken from its orbital, as calculated in the same structure without that carrier. Not all of that study's levels are settled.", "At a charge of +1, it has 4 Se at 2.57 to 2.60 Å, where Cd had 4 Se at 2.64 Å."]}, "run_times": {"this_property": ["Our DFT code, r²SCAN DFPT permittivity and Born charges with their ground state (4 atoms, 196 k-points, further k-points of its own for the field's response): 46 s on 4 vCPUs (AMD EPYC).", "Our DFT code, RPA@r²SCAN dielectric matrix at one q-point with its ground state (4 atoms, 9 k-points, 977 empty bands, 150 eV screening cutoff): 23 s on 16 vCPUs (Intel Xeon).", "Our DFT code, DD-RSH-CAM single point (4 atoms, 108 k-points): 15 s on 16 vCPUs (Intel Xeon).", "Our DFT code, r²SCAN single point, 2 runs (4 atoms): 7 s (108 k-points) and 9 s (450 k-points) on 4 vCPUs (AMD EPYC).", "Our DFT code, r²SCAN single point with band energies, 2 runs (4 atoms, 108 k-points): 6 s (bands at 3 k-points) and 8 s (bands at 69 k-points) on 4 vCPUs (AMD EPYC).", "Our DFT code, HSE06 single point (4 atoms, 108 k-points): 12 s on 16 vCPUs (Intel Xeon).", "Our DFT code, r²SCAN single point with band energies (4 atoms, 240 k-points, bands at 4 k-points): 10 s on 4 vCPUs (Intel Xeon).", "Our DFT code, r²SCAN DFPT Γ-point phonons, permittivity and Born charges with their ground state (4 atoms, 196 k-points, further k-points of its own for the field's response): 58 s on 4 vCPUs (Intel Xeon).", "pydefect, finite-size charge corrections, 16 runs: 2 to 3 s each on 4 vCPUs (AMD EPYC), summing to 39 s.", "Its runs, timed or not, include those on the perfect crystal, and the semilocal search for the defect's structures."]}}